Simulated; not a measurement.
{"formula": "C7H5NdO7S", "space_group": "P-1", "property": "large polarons", "method": {"name": "r²SCAN+rVV10, by Fröhlich's model and Feynman's solution of it, from the band masses, the Born charges and the vibrations at Γ, with the response to a field in r²SCAN", "program": "our DFT code", "known_error": "In our tests on six simple semiconductors and halides, the electrons' coupling lay within 20% of the value that follows from measurements in five (listed by Devreese, arXiv:cond-mat/0004497) and was half of it in CuCl (whose measured phonon we took from memory), and holes, edges of d or f bands and compounds of Pb, Bi or Po weren't tested; none of those tests used our PAW files with 4f in the core."}, "notes": ["With 4f held in the core, the band edges are those of the other electrons, and the real crystal may have a 4f level between them.", "Masses are in electron masses, at the polar phonons' energy from each band edge, and α is the Fröhlich coupling. The model leaves out short-range forces, which can trap a carrier whatever its α.", "Here k is in the reciprocal vectors of the cell that is given.", "The remaining notes are on the crystal's structure and ground state.", "Nd is calculated as trivalent, with its 4f electrons held in the core, so their moment and levels are left out. Its PAW file is pslibrary's, regenerated with an added f projector that was set by agreement with VASP.", "The gap in r²SCAN+rVV10 is usually too narrow, but the 4f levels that are left out, above all Pr's and Tb's, can really lie inside a wide gap, and make the real one narrower still."], "values": {"electron_frohlich_coupling": 9.47, "electron_polaron_binding_meV": null, "electron_polaron_mass_m_e": null, "hole_frohlich_coupling": 7.72, "hole_polaron_binding_meV": null, "hole_polaron_mass_m_e": null, "mean_longitudinal_polar_phonon_meV": 45}, "structure": {"cell": {"a": 5.983, "b": 8.151, "c": 9.966, "alpha": 111.59, "beta": 95.44, "gamma": 93.06}, "sites": [["Nd", "2i", 0.2369, 0.3523, 0.0328], ["H", "2i", 0.33, 0.9323, 0.6093], ["H", "2i", 0.3387, 0.328, 0.4574], ["H", "2i", 0.3444, 0.8071, 0.3425], ["H", "2i", 0.3049, 0.7909, 0.9146], ["H", "2i", 0.4001, 0.9069, 0.073], ["C", "2i", 0.005, 0.1903, 0.4085], ["C", "2i", 0.0139, 0.6697, 0.2912], ["C", "2i", 0.1886, 0.8474, 0.5362], ["C", "2i", 0.1816, 0.3648, 0.6495], ["C", "2i", 0.188, 0.2986, 0.5002], ["C", "2i", 0.1973, 0.777, 0.3877], ["C", "2i", 0.3912, 0.455, 0.7441], ["O", "2i", 0.0202, 0.7677, 0.8399], ["O", "2i", 0.0267, 0.5998, 0.1487], ["O", "2i", 0.1401, 0.0558, 0.8416], ["O", "2i", 0.2625, 0.0542, 0.2092], ["O", "2i", 0.4375, 0.4205, 0.8596], ["O", "2i", 0.4373, 0.813, 0.986], ["O", "2i", 0.4725, 0.445, 0.2848], ["S", "2i", 0.0312, 0.0963, 0.2232]], "relaxed_in": "r²SCAN+rVV10", "starting_structure": "a measured one from the Crystallography Open Database"}, "ground_state": {"method": "r²SCAN+rVV10", "program": "our DFT code", "energy_above_hull_meV_per_atom": 161, "magnetic_order_without_4f_moments": "none"}, "notes_on_the_results": {"notes": ["ε∞ is 3.04 and ε₀ is 5.74, and 1/ε∞ − 1/ε₀, as a mean over directions, is 0.157. The longitudinal polar modes that screen most lie between 15 and 159 meV. One mean stands for them only roughly.", "Electrons, at a point near k = (−0.26, 0.01, 0.51): the conductivity mass is 9.3, and α uses ⟨√m⟩² = 8.8. Summed over the polar modes, α is 9.47, and with a mean phonon of 43 meV the length √(ħ/2mω) is 3.2 Å. The polaron is bound by 535 meV, and its mass is 1100. With the band's anisotropy, the coupling adds to the polaron's mass, to first order, as α = 11.75 would in a round band. By direction and band, the masses run from about 3.5 to 35 or more, so one mass stands for them only roughly. The polaron's binding and mass count as no value, since so strongly coupled a carrier may well trap itself and hop, which a large polaron's model doesn't describe. Many carriers would lie further from the edge than the band was followed, so the conductivity mass and the polaron's mass are rough.", "Holes, at the zone-boundary point k = (0.5, 0, −0.5): the conductivity mass is 8.2, and α uses ⟨√m⟩² = 6.9. Summed over the polar modes, α is 7.72, and with a mean phonon of 46 meV the length √(ħ/2mω) is 3.5 Å. The polaron is bound by 422 meV, and its mass is 290. With the band's anisotropy, the coupling adds to the polaron's mass, to first order, as α = 9.37 would in a round band. By direction and band, the masses run from about 3.3 to 16 or more, so one mass stands for them only roughly. The polaron's binding and mass count as no value, since so strongly coupled a carrier may well trap itself and hop, which a large polaron's model doesn't describe.", "Each band within 0.12 eV of an edge is calculated out to 0.4 Å⁻¹ from it, and interpolated smoothly between the calculated directions. The conductivity mass is from the carriers' mean squared speed in those bands, by Boltzmann's weights. Their kT is set to two fifths of the phonons' energy, so that a parabolic band's current would be carried at that energy.", "For the coupling and the range of masses, a band is taken as a parabola in each direction, which understates α and the polaron's mass where it flattens further out. Where it doesn't reach the phonons' energy, the parabola is fitted where it comes nearest to that, and is rough. In the coupling, a split-off band counts by its Boltzmann factor at 300 K, or is left out if it's over 0.04 eV away and flat in some direction. A polaron's mass is the conductivity mass times the factor that Feynman's whole solution gives for the ellipsoid that best fits its band."]}, "run_times": {"this_property": ["Our DFT code, r²SCAN+rVV10 finite-difference Γ-point phonons with their ground state (42 atoms, 24 k-points): 2.9 h on 16 vCPUs (Intel Xeon).", "Our DFT code, r²SCAN DFPT permittivity and Born charges with their ground state (42 atoms, 24 k-points, 96-point k-mesh for the field's response in a reduced basis): 6.2 min on 16 vCPUs (Intel Xeon).", "Our DFT code, r²SCAN+rVV10 single point with band energies, 3 runs (42 atoms, 24 k-points): from 10 s (bands at 1 k-point) to 33 s (bands at 189 k-points) on 16 vCPUs, summing to 65 s.", "Together these used 49 vCPU-hours."]}}